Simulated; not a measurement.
{"formula": "Pd5AuP", "space_group": "P4/mmm", "property": "Bader charges", "method": {"name": "r²SCAN, with Bader's analysis of the density", "program": "our DFT code", "known_error": "In our tests on over 100 crystals, our DFT code's and VASP's mean charges of an element differed by 0.01 e in the median, and by about 0.3 e at most, in perchlorates, where our DFT code's match a calculation with all the electrons."}, "notes": ["Sites are numbered by element in the order of the structure's list, and are given only where an element's atoms differ by 0.05 e or more.", "A Bader charge is not an oxidation state: in a salt it's usually smaller, and in an alloy it also counts how the atoms share the space.", "Our own script averages the atoms' charges, and gives any maximum of the density on a bond between two like atoms of a non-metal or metalloid to those atoms.", "Electrons between the atoms, as in an electride, count as an atom's unless the density has a maximum there.", "The values leave out spin–orbit coupling."], "values": {"mean_charges_e": {"Pd": 0.01, "Au": -0.19, "P": 0.14}, "charges_of_unlike_sites_e": {"Pd1": -0.03, "Pd2": 0.02}, "mean_basin_volumes_Å3": {"Pd": 15.5, "Au": 17.8, "P": 12.0}}, "structure": {"cell": {"a": 3.931, "c": 6.936}, "sites": [["Pd", "1a", 0, 0, 0], ["Pd", "4i", 0, 0.5, 0.3], ["Au", "1c", 0.5, 0.5, 0], ["P", "1b", 0, 0, 0.5]], "relaxed_in": "r²SCAN", "starting_structure": "a calculated one, made by putting other elements into a structure from the Materials Project or the Crystallography Open Database and relaxing it with the learned potential PET-OMat"}, "ground_state": {"method": "r²SCAN", "program": "our DFT code", "energy_above_hull_meV_per_atom": 0, "magnetic_order": "none"}, "run_times": {"this_property": ["Our DFT code, r²SCAN single point with Bader charges (7 atoms, 810 k-points): 20 s on 4 vCPUs (AMD EPYC)."]}}